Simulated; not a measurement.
{"formula": "Co4As3S5", "space_group": "R3", "property": "Bader charges", "method": {"name": "r²SCAN, with Bader's analysis of the density", "program": "our DFT code", "known_error": "In our tests on over 100 crystals, our DFT code's and VASP's mean charges of an element differed by 0.01 e in the median, and by about 0.3 e at most, in perchlorates, where our DFT code's match a calculation with all the electrons."}, "notes": ["Sites are numbered by element in the order of the structure's list, and are given only where an element's atoms differ by 0.05 e or more.", "A Bader charge is not an oxidation state: in a salt it's usually smaller, and in an alloy it also counts how the atoms share the space.", "Our own script averages the atoms' charges, and gives any maximum of the density on a bond between two like atoms of a non-metal or metalloid to those atoms.", "Electrons between the atoms, as in an electride, count as an atom's unless the density has a maximum there.", "The remaining notes are on the crystal's structure and ground state.", "r²SCAN can give a metal moments that are too large, or that the real one lacks, and can choose the wrong order."], "structure": {"cell": {"a": 7.859, "c": 9.588}, "sites": [["Co", "3a", 0, 0, 0], ["Co", "9b", 0.0007, 0.5067, 0.992], ["As", "9b", 0.0074, 0.2519, 0.8672], ["S", "3a", 0, 0, 0.3781], ["S", "3a", 0, 0, 0.6058], ["S", "9b", 0.0909, 0.6772, 0.7876]], "relaxed_in": "r²SCAN", "starting_structure": "a calculated one, made by putting other elements into a structure from the Materials Project or the Crystallography Open Database and relaxing it with the learned potential PET-OMat"}, "values": {"mean_charges_e": {"Co": 0.51, "As": 0.19, "S": -0.52}, "charges_of_unlike_sites_e": {"Co1": 0.42, "Co2": 0.54, "S1": -0.33, "S2": -0.37, "S3": -0.63}, "mean_basin_volumes_Å3": {"Co": 10.1, "As": 16.2, "S": 16.4}}, "ground_state": {"method": "r²SCAN", "program": "our DFT code", "energy_above_hull_meV_per_atom": 40, "magnetic_order": "ferromagnetic"}, "run_times": {"this_property": ["Our DFT code, r²SCAN single point with Bader charges (12 atoms, 648 k-points, spin-polarised): 68 s on 16 vCPUs (AMD EPYC)."]}}